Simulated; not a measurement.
{"formula": "HfO2", "space_group": "P2_1/c", "property": "point defect", "of": {"defect": "Al on Hf's site"}, "method": {"name": "DD-RSH-CAM supercell at one k-point, with the atoms relaxed from where r²SCAN left them after a search in PBEsol, and corrected for its size, with r²SCAN's changes of energy in a larger supercell of 144 atoms", "program": "VASP 6.6.1, with our DFT code for the band gap and the permittivities, and pydefect 0.10.1 for the correction", "known_error": "Four deep acceptors' levels were 0.4 to 1.2 eV deeper than measured; those tests had no larger supercell and no relaxation in the hybrid."}, "notes": ["Charges from +1 to −1 were calculated, in a supercell of 72 atoms whose images lie 9.5 Å apart. There, at one mean-value k-point, away from Γ, VASP relaxed 28 defect structures with PBEsol, and then, with r²SCAN, the best at each charge that the defect held. A relaxation stops, often at its first step in the second functional, once it is predicted to gain under 4 meV more in the first or 8 meV in the second, and that gain is counted. One that runs out of steps may have up to 50 meV left. The size correction (after Kumagai and Oba) uses a static permittivity of 15 to 20 by axis.", "This Al has no valence electron left to give once the defect's charge is −1, so at +1 the further holes are on the host's atoms, some of which may have formed a new bond. Only the nearest neighbours are listed, so longer bonds may be left out.", "The remaining notes are on the crystal's structure and ground state.", "The gap in r²SCAN is typically 20 to 30% too narrow, by our tests."], "caution": "Some of these results are doubtful; see the notes after them.", "values": {"host_band_gap_eV": 6.87, "stable_charges": [1, -1], "transition_levels": [{"charges": "+1/-1", "above_valence_band_eV": 1.94, "below_conduction_band_eV": 4.92}]}, "structure": {"cell": {"a": 5.115, "b": 5.181, "c": 5.296, "beta": 99.48}, "sites": [["Hf", "4e", 0.2238, 0.0419, 0.2918], ["O", "4e", 0.0519, 0.7424, 0.5216], ["O", "4e", 0.4302, 0.1667, 0.6556]], "relaxed_in": "r²SCAN", "starting_structure": "a measured one from the Crystallography Open Database"}, "ground_state": {"method": "r²SCAN", "program": "our DFT code", "energy_above_hull_meV_per_atom": 0, "magnetic_order": "none"}, "notes_on_the_results": {"notes": ["VASP then relaxed the perfect cell and four of the defect's structures in DD-RSH-CAM, on the same lattice. The perfect cell's atoms moved by up to 0.05 Å, which gained 0.11 eV, and the defect's structures were given the same moves beforehand. The valence-band top is the perfect cell's highest level, moved by r²SCAN's step from its k-point to the true top. The gap of 6.87 eV is DD-RSH-CAM's by our DFT code on r²SCAN's structure, plus the 0.10 eV by which relaxing widened it at the cell's k-point. These values leave out spin–orbit coupling, which hardly changes the ground state's gap. DD-RSH-CAM's share of exact exchange falls from 100% at short range to 22% at long range, which is the inverse of the crystal's electronic permittivity, and is half way between at 0.3 Å. Where a band edge is made of d levels whose shell isn't full, DD-RSH-CAM's gap can be far too wide: by 1 to 3 eV in the monoxides from MnO to NiO (Liu et al., 2020, J. Phys.: Condens. Matter 32, 015502). In our tests it is 0.7 eV too wide in TiO₂, whose shell is empty, and in LiCoO₂, whose cobalt has no moment, it is 6.5 eV where HSE06 gives 4.2.", "With r²SCAN, VASP also relaxed the states that are stable or nearly so in a larger supercell, of 144 atoms whose images lie 12.4 Å apart, and corrected them likewise. That changed their energies by +0.07 eV at +1, +0.02 eV at 0 and +0.03 eV at −1. DD-RSH-CAM wasn't run in that cell, and its energies at those charges are given the same changes.", "As the Fermi level rises through the gap, the defect's charge goes from +1 to −1. (+1/−1) lies 1.94 eV above the valence-band top and 4.92 eV below the conduction-band bottom. It takes more than one electron at once (negative U), and there the charge 0 lies 0.10 eV higher.", "Counting from the valence-band top, the study from r²SCAN's energies, in HSE06's gap of 5.7 eV, has (+1/0) unsettled at 0.78 eV; (0/−1) at 1.16 eV. That puts (0/−1) 4.53 eV below HSE06's conduction-band bottom. That study's energy at a charge of 0 isn't plain r²SCAN's, whose self-interaction tends to spread a carrier. The trapped hole's energy is taken from its orbital, as calculated in the same structure without that carrier.", "At a charge of −1, it has 6 O at 1.87 to 2.20 Å, where Hf had 7 O at 2.04 to 2.26 Å. At a charge of +1, it has 5 O at 1.81 to 2.00 Å, where Hf had 7 O at 2.04 to 2.26 Å, and lies 0.5 Å off the site, and one O atom has moved 1.1 Å off its site.", "The defect's own relaxation in DD-RSH-CAM gained 0.06 eV at +1, 0.77 eV at 0 and 0.02 eV at −1. With self-interaction taken out, the study in r²SCAN traps a hole 1.16 eV from the valence-band top, at a charge of 0. Methods can differ by half an eV or more on such a carrier, even on one structure.", "The following capture's numbers are only for information, and aren't settled, since one of its two states isn't counted as stable. At a charge of 0 the defect can capture an electron from the conduction-band bottom, which frees 5.03 eV. The atoms then move, by 3.7 amu^½ Å in mass-weighted distance, and give 1.68 eV to phonons, so the emission peaks at 3.34 eV. Of that relaxation, 0.39 eV is the correction for the cell's size, mostly for the ions' polarisation beyond it. The motion and its forces are only those within the cell. By the forces that set off that motion, the phonons' mean energy is 49 meV, and so the Huang–Rhys factor is 34. That makes the band 0.68 eV wide at half its height in the cold, and 0.79 eV at 300 K. The two states' parabolas cross 1.7 eV up, which is the classical barrier to capture without light. Any error in DD-RSH-CAM's gap passes into these energies. This capture is at the level (0/−1), 1.84 eV above the valence-band top and 5.03 eV below the conduction-band bottom. That isn't among the levels above, since the state at a charge of 0 misses being stable by 0.10 eV where it comes nearest. In that state, with one unpaired electron and 83% of the atoms' spin on one O, it has 6 O at 1.85 to 2.13 Å, where Hf had 7 O at 2.04 to 2.26 Å, and lies 0.4 Å off the site."]}, "run_times": {"this_property": ["Our DFT code, r²SCAN DFPT permittivity and Born charges with their ground state (12 atoms, 72 k-points, further k-points of its own for the field's response): 16 s on 4 vCPUs (AMD EPYC 9R45).", "Our DFT code, RPA@r²SCAN dielectric matrix at one q-point with its ground state (12 atoms, 4 k-points, 1,243 empty bands, 150 eV screening cutoff): 13 s on 16 vCPUs (AMD EPYC).", "Our DFT code, DD-RSH-CAM single point (12 atoms, 40 k-points): 39 s on 16 vCPUs (AMD EPYC).", "Our DFT code, DD-RSH-CAM's screened stand-in single point with band energies (12 atoms, 40 k-points, bands at 5 k-points): 72 s on 16 vCPUs (AMD EPYC).", "Our DFT code, r²SCAN single point (12 atoms, 72 k-points): 15 s on 4 vCPUs (Intel Xeon).", "Our DFT code, HSE06 single point with band energies (12 atoms, 40 k-points, bands at 5 k-points): 63 s on 16 vCPUs (Intel Xeon).", "Our DFT code, r²SCAN single point with band energies (12 atoms, 126 k-points, bands at 4 k-points): 15 s on 4 vCPUs (Intel Xeon).", "Our DFT code, r²SCAN DFPT Γ-point phonons, permittivity and Born charges with their ground state (12 atoms, 72 k-points, further k-points of its own for the field's response): 29 s on 16 vCPUs (Intel Xeon).", "pydefect, finite-size charge corrections, 43 runs: 2 to 4 s each on 4 vCPUs, summing to 1.7 min.", "Its runs, timed or not, include those on the perfect crystal, and the semilocal search for the defect's structures."]}}